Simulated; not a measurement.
{"material": "amorphous Si₇₇Sr₂₃ oxide", "nominal_atomic_percent": {"O": 63.9, "Si": 27.8, "Sr": 8.3}, "how_its_cells_were_made": "The learned potential PET-MAD-S 1.6 cooled 6 melts of about 101 atoms (starting temperature 4100 to 4500 K) at 90 to 98 K/ps, with its pressure corrected to DFT's, to 45% of their starting temperature, and then to 300 K in a few ps. VASP, in r²SCAN+rVV10 without spin, then relaxed each glass's atoms and volume at 0 K. Springs kept the hot anions from pairing. So fast a quench leaves more disorder than a real glass has, and the composition may really crystallise or unmix.", "cell": "Number 5 of 6. One cell's values scatter about the glass's.", "atoms_in_the_cell": {"O": 65, "Si": 28, "Sr": 9}, "structure": {"method": "A learned potential's quench, last relaxed in r²SCAN+rVV10 by our DFT code.", "cubic_cell_side_angstrom": 11.366, "positions_angstrom": {"O": [[10.49, 9.23, 2.25], [9.35, 1.57, 8.4], [3.22, 8.96, 4.41], [7.79, 7.06, 11.14], [3.19, 10.71, 10.34], [3.5, 6.39, 6.4], [3.84, 11.36, 3.47], [9.0, 3.79, 3.74], [7.57, 9.27, 8.26], [1.44, 4.73, 6.84], [3.47, 6.73, 2.98], [5.79, 3.19, 9.02], [2.17, 4.33, 2.72], [2.95, 0.83, 1.13], [1.54, 2.01, 6.92], [1.27, 10.35, 3.28], [2.62, 6.94, 11.3], [0.82, 7.91, 8.3], [6.48, 4.85, 11.26], [5.18, 7.09, 10.89], [7.55, 5.89, 3.97], [8.96, 10.29, 4.17], [5.66, 7.79, 4.09], [4.17, 1.06, 8.58], [3.3, 4.11, 5.02], [8.36, 4.1, 7.51], [4.7, 3.02, 0.64], [10.76, 5.85, 9.16], [8.42, 2.08, 6.02], [0.81, 3.56, 9.05], [2.18, 11.17, 5.51], [3.64, 7.38, 8.82], [10.66, 3.35, 6.83], [10.82, 0.46, 1.8], [10.22, 7.82, 4.52], [0.08, 7.54, 11.01], [5.08, 10.0, 8.59], [4.62, 9.13, 2.15], [6.7, 3.91, 2.29], [5.47, 5.7, 8.07], [5.8, 1.89, 6.6], [9.91, 9.17, 7.01], [1.57, 6.07, 4.63], [3.95, 2.43, 3.05], [8.53, 6.89, 7.46], [6.44, 10.4, 6.21], [1.02, 6.57, 1.99], [8.07, 8.25, 2.87], [5.71, 0.29, 10.52], [1.15, 1.11, 10.69], [5.49, 8.07, 6.98], [3.8, 5.02, 9.95], [9.93, 3.78, 10.53], [9.7, 8.26, 9.4], [6.6, 3.75, 4.92], [7.94, 11.17, 0.53], [11.04, 0.67, 5.45], [6.21, 6.61, 1.87], [3.86, 3.53, 7.71], [6.98, 1.24, 4.18], [7.17, 2.26, 0.3], [0.86, 5.02, 11.2], [1.62, 2.16, 4.3], [5.63, 0.62, 1.74], [1.19, 10.16, 0.7]], "Si": [[4.75, 4.43, 8.76], [9.16, 2.76, 7.35], [6.19, 3.49, 0.8], [9.5, 8.89, 3.6], [2.76, 3.2, 3.79], [11.14, 7.46, 9.36], [6.13, 9.49, 7.46], [7.49, 4.25, 3.64], [6.45, 6.45, 0.3], [11.19, 4.52, 9.98], [8.9, 8.35, 7.92], [6.88, 2.23, 5.41], [0.79, 3.35, 7.42], [4.95, 2.27, 7.88], [2.06, 11.35, 11.34], [3.79, 6.67, 10.25], [6.63, 0.7, 0.42], [4.53, 11.16, 9.55], [2.06, 5.95, 3.07], [4.22, 8.16, 3.29], [1.12, 6.56, 0.38], [1.18, 1.15, 5.56], [6.89, 7.15, 3.22], [4.53, 6.94, 7.53], [0.23, 10.46, 2.01], [2.66, 10.47, 4.1], [2.5, 5.3, 5.78], [4.14, 1.03, 2.23]], "Sr": [[9.47, 5.6, 5.68], [8.92, 8.99, 0.29], [9.94, 1.4, 10.8], [8.83, 11.12, 6.56], [2.52, 3.09, 11.24], [0.63, 8.76, 6.07], [6.39, 10.38, 3.74], [9.53, 1.4, 3.63], [8.16, 5.35, 9.36]]}}, "density": {"method": "The volume that VASP's r²SCAN+rVV10 gave after the learned potential's quench.", "known_error": "It was 4% from the measured density (root mean square) in 45 oxide glasses and dense films.", "g_per_cm3": 2.96}, "thermal_conductivity": {"method": "Calculated by the harmonic theory of Allen and Feldman, in r²SCAN+rVV10 without spin, by our plane-wave PAW DFT code. That relaxed the cell's atoms again at its volume, to 0.003 eV/Å, and found its force constants by perturbation theory, at 500 eV and Γ. They were interpolated to 4×4×4 wavevectors, with the long-ranged forces of the Born charges. A mode's diffusivity sums its couplings to the others by the heat flux, and we gave that sum's delta function a Gaussian's standard deviation of 1.4 meV, which is four spacings of the lower half of the modes. The modes have Bose–Einstein statistics, and the structure is frozen at every temperature. Anharmonicity, the long free paths of sound waves, any electrons' heat and a film's interfaces are left out.", "known_error": "It usually reads low, and it failed its check on films. For about 55 bulk oxide glasses at room temperature, it gave a median 0.8 of the measured value, and 0.65 to 1.1 for eight in ten. About a quarter of those were measured as diffusivities, which we multiplied by our own heat capacities. For 19 oxide and nitride films the median was 0.8 too, but that range was 0.5 to 1.6, and it predicted the changes between one laboratory's films no better than assuming none. In–Zn and In–Ga–Zn oxides read 0.45 to 0.75, and no oxide of Hf or Zr could be checked. Other temperatures are nearly unchecked, and the cold values can be much lower still, as Si₃N₄'s was at 100 K.", "at_300_k_w_per_m_k": 0.666, "along_x_y_and_z_at_300_k_w_per_m_k": [0.633, 0.721, 0.643], "by_temperature_w_per_m_k": {"100 K": 0.348, "150 K": 0.469, "200 K": 0.555, "250 K": 0.618, "300 K": 0.666, "400 K": 0.733, "500 K": 0.775, "600 K": 0.804}}, "dielectric_response": {"method": "Perturbation theory in r²SCAN+rVV10 by our DFT code, on a shifted 2×2×2 mesh, with the ions' part from the harmonic modes at Γ. One soft mode can dominate that part in a cell.", "known_error": "These weren't themselves checked against measurements. In 356 oxide cells both constants were a median 2% above those of a method in VASP, whose static constant erred by about 25% against measured oxides. That one was 1.6 to 1.8 times too high for five of nine films with much La or Zr, and only 0.4 to 0.6 of the four highest measured constants, those of Nb₂O₅, SrTa₂O₆, LaLuO₃ and a bismuth borate.", "electronic_dielectric_constant": 2.45, "static_dielectric_constant": 7.0, "mean_born_charges_e": {"O": -1.68, "Si": 3.13, "Sr": 2.41}}, "run_times": ["r²SCAN+rVV10 relaxation, perturbation theory with a field and Allen–Feldman sums in our DFT code (102 atoms): 593 s on 16 vCPUs (AMD EPYC)."]}